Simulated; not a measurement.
{"subject": "Diffusion of V along the Σ11 (113)[1-10] symmetric tilt boundary of Rh (fcc)", "series": ["Solutes and the host's own atoms diffusing along the Σ11 (113)[1-10] symmetric tilt boundary of Rh (fcc), in which the moving element changes", "Diffusion of V along grain boundaries of Rh (fcc), in which the boundary changes", "Diffusion of V along the Σ11 (113)[1-10] symmetric tilt boundary of metals, in which the host changes"], "method": "Plane-wave PAW r²SCAN, at a cutoff of 450 eV, with no spin–orbit coupling, zero-point energy, tunnelling or entropy. The periodic cell has 168 sites and one defect, 8.9 Å from its images. Its size is fixed, as are the atoms at its second boundary, 13.9 Å away. The perfect crystal's cell has 108 sites, and meshes that are about as dense. A learned potential proposed the defect's forms and the hops between them, some of several atoms at once, within about 4.5 Å of the boundary. An optimiser of ours then relaxed on r²SCAN's forces the forms that might be lowest, and the forms and saddles of the lowest routes, aiming at 0.03 eV/Å, on 5 k-points and with a Gaussian smearing of 0.25 eV. Hops in which atoms pass from site to site in a ring round the cell were left out. Each relaxed hop was traced from end to end, in steps that move no atom by more than about 1 Å, so a short one may have no points but its ends and its top. No frequencies were calculated. Each energy is a single point on 24 k-points, with a search for lower electronic states, extrapolated from a smearing of 0.15 eV. There the program solves a few k-points and interpolates to the rest, and the search's trials take a coarser mesh. The other methods are such single points on r²SCAN's deciding structures, on 24 k-points, scaled to their own volume of Rh: PBEsol (360 eV, lengths × 0.9943) and RPBE (360 eV, lengths × 1.0142). Lengths, charges and moments are r²SCAN's. A route is a chain of hops that carries V on without end, at least partly along the named direction, and its migration barrier is its highest point over that defect's lowest form. A guest and its vacancy or extra atom travel together, within about half the cell's width, so routes on which they part are left out. Each activation energy counts from the lowest state in its own cell, so where the boundary binds the mover it can have a higher one than the crystal and still carry more. An activation energy adds the cost of forming that defect from the lowest state of V in the same cell, with the host's atoms taken from or given to the perfect crystal.", "known_errors": "In random cases without a gap, a second search, twice as hard and on another potential, changed the easiest direction's value by 0.03 eV on average (2% of the mean value), and by over 0.1 eV in 4 of 32, and the other direction's by 0.02 eV on average (1% of the mean value), and by over 0.1 eV in 3 of 32. In tests, mostly of metals' grain boundaries, a new search in a cell of about twice the area changed the easiest direction's value by 0.15 eV on average (8% of the mean value), and by over 0.1 eV in 7 of 12, and the other direction's by 0.13 eV on average (6% of the mean value), and by over 0.1 eV in 3 of 11. One ordered boundary or interface at 0 K isn't a real one, which is more disordered and has many routes.", "lab_check": "This sort missed its lab check, of activation energies in metals. Differences between guests in one metal were off by 0.41 eV, or 148% of their measured size. Differences between metals' self-diffusion were off by 0.50 eV, or 54% of their measured size. Most guests' measurements are of the triple product, which includes segregation, and were compared with the route's top over the guest in the perfect crystal. The median of three of our higher-energy boundaries stood for a polycrystal. Each was taken in its easiest direction, though a real polycrystal needs the harder ones too.", "clean_boundary": {"method": "r²SCAN", "crystal": "fcc", "sigma": 11, "disorientation_deg": 50.48, "energy_J_m2": 0.515, "excess_volume_A": 0.12, "work_of_separation_J_m2": 4.86, "roomiest_hole_radius_A": 2.05, "roomiest_hole_radius_in_the_bulk_A": 1.9, "repeat_in_coincidence_cells": 1, "found_by": "A search of 3,020 trials on interatomic potentials, ranked by the learned PET-MAD, varied the grains' slide, the boundary's number of atoms and its repeat, at the crystal's composition. r²SCAN relaxed the lowest candidates, and this is the lowest of those that ended soundly, or the simplest that ties with it."}, "in_the_perfect_crystal": [{"defect": "V on a site", "searched": {"PET-MAD": {"starts": 5, "forms": 1}, "r²SCAN": {"forms": 1}}, "forms": [{"form": "A", "V": {"neighbours_A": {"Rh": [2.65, 2.65, 2.65, 2.65, 2.65, 2.65, 2.65, 2.65, 2.65, 2.65, 2.65, 2.65]}, "next_atom_beyond_those_A": 3.8, "Voronoi_volume_A3": 13.2, "from_the_nearest_Rh_site_A": 0.0, "Bader_charge_e": 1.3, "moment_muB": -0.0}, "over_the_lowest_form_eV": {"r²SCAN": 0.0}}], "lowest_form_over_the_lowest_state_of_V_here_eV": {"r²SCAN": 0.0, "PBEsol": 0.0, "RPBE": 0.0}}, {"defect": "V in place of Rh, with one Rh vacancy", "searched": {"PET-MAD": {"starts": 20, "forms": 4, "paths": 11}, "r²SCAN": {"forms": 2, "paths": 2}}, "forms": [{"form": "A", "V": {"neighbours_A": {"Rh": [2.62, 2.62, 2.62, 2.63, 2.64, 2.66, 2.66, 2.68, 2.68, 2.68, 2.68, 2.73]}, "next_atom_beyond_those_A": 3.76, "Voronoi_volume_A3": 13.3, "from_the_nearest_Rh_site_A": 0.06, "Bader_charge_e": 1.3, "moment_muB": 0.0}, "emptiest_Rh_site_before_it_was_emptied": {"neighbours_A": {"Rh": [2.69, 2.69, 2.69, 2.69, 2.69, 2.69, 2.69, 2.69, 2.69, 2.69, 2.69, 2.69]}, "next_atom_beyond_those_A": 3.8, "Voronoi_volume_A3": 13.7}, "nearest_atom_to_that_site_now_A": 2.64, "V_to_that_A": 5.32, "over_the_lowest_form_eV": {"r²SCAN": 0.0}}, {"form": "B", "V": {"neighbours_A": {"Rh": [2.6, 2.6, 2.6, 2.6, 2.65, 2.65, 2.67, 2.67, 2.67, 2.68, 2.68]}, "next_atom_beyond_those_A": 3.74, "Voronoi_volume_A3": 14.0, "from_the_nearest_Rh_site_A": 0.04, "Bader_charge_e": 1.29, "moment_muB": 0.0}, "emptiest_Rh_site_before_it_was_emptied": {"neighbours_A": {"Rh": [2.69, 2.69, 2.69, 2.69, 2.69, 2.69, 2.69, 2.69, 2.69, 2.69, 2.69, 2.69]}, "next_atom_beyond_those_A": 3.8, "Voronoi_volume_A3": 13.7}, "nearest_atom_to_that_site_now_A": 2.61, "V_to_that_A": 2.65, "over_the_lowest_form_eV": {"r²SCAN": 0.18}}], "lowest_form_over_the_lowest_state_of_V_here_eV": {"r²SCAN": 1.75, "PBEsol": 1.99, "RPBE": 1.64}, "main_hops": [{"hop": 1, "between_forms": ["B", "B"], "atoms_that_move_A": [["V", 2.61]], "V_at_the_top": {"neighbours_A": {"Rh": [2.36, 2.36, 2.37, 2.37]}, "next_atom_beyond_those_A": 2.9, "Voronoi_volume_A3": 16.5, "Bader_charge_e": 1.3, "moment_muB": -0.0}, "top_over_its_two_ends_eV": {"r²SCAN": [1.46, 1.46]}, "top_over_the_lowest_form_eV": {"r²SCAN": 1.64}}, {"hop": 2, "between_forms": ["B", "B"], "atoms_that_move_A": [["Rh", 2.54]], "Rh_at_the_top": {"neighbours_A": {"V": [2.27], "Rh": [2.47, 2.49, 2.64, 2.75, 2.75]}, "next_atom_beyond_those_A": 3.12, "Voronoi_volume_A3": 17.1, "Bader_charge_e": -0.1, "moment_muB": -0.0}, "top_over_its_two_ends_eV": {"r²SCAN": [1.59, 1.59]}, "top_over_the_lowest_form_eV": {"r²SCAN": 1.78}}], "lowest_route_in_any_direction": {"hops_in_a_repeat": 4, "repeat_A": 2.69, "highest_hop": 2, "migration_barrier_eV": {"r²SCAN": 1.78, "PBEsol": 1.92, "RPBE": 1.65}}}, {"defect": "V as an interstitial, or on a site beside an interstitial Rh atom", "not_calculated": "The learned potential put this defect's forms, and any routes that it found, over 1 eV above another's."}], "at_the_boundary": [{"defect": "V on a site", "searched": {"PET-MAD": {"starts": 20, "forms": 4}, "r²SCAN": {"forms": 4}}, "forms": [{"form": "A", "V": {"height_A": 1.27, "neighbours_A": {"Rh": [2.43, 2.6, 2.61, 2.61, 2.61, 2.61, 2.66, 2.66, 2.72, 2.73, 2.74]}, "next_atom_beyond_those_A": 3.69, "Voronoi_volume_A3": 13.4, "from_the_nearest_Rh_site_A": 0.0, "Bader_charge_e": 1.29, "moment_muB": 0.0}, "over_the_lowest_form_eV": {"r²SCAN": 0.0}}, {"form": "B", "V": {"height_A": 3.49, "neighbours_A": {"Rh": [2.61, 2.61, 2.65, 2.65, 2.65, 2.65, 2.66, 2.66, 2.66, 2.66, 2.66, 2.66]}, "next_atom_beyond_those_A": 3.8, "Voronoi_volume_A3": 13.1, "from_the_nearest_Rh_site_A": 0.02, "Bader_charge_e": 1.3, "moment_muB": -0.0}, "over_the_lowest_form_eV": {"r²SCAN": 0.05}}, {"form": "C", "V": {"height_A": 2.29, "neighbours_A": {"Rh": [2.59, 2.59, 2.59, 2.65, 2.66, 2.66, 2.66, 2.69, 2.69, 2.7, 2.71, 2.71]}, "next_atom_beyond_those_A": 3.77, "Voronoi_volume_A3": 13.2, "from_the_nearest_Rh_site_A": 0.03, "Bader_charge_e": 1.29, "moment_muB": 0.0}, "over_the_lowest_form_eV": {"r²SCAN": 0.06}}], "lowest_form_over_the_lowest_state_of_V_here_eV": {"r²SCAN": 0.0, "PBEsol": 0.0, "RPBE": 0.0}}, {"defect": "V in place of Rh, with one Rh vacancy", "searched": {"PET-MAD": {"starts": 103, "forms": 71, "paths": 156}, "r²SCAN": {"forms": 13, "paths": 9}}, "forms": [{"form": "A", "V": {"height_A": 1.27, "neighbours_A": {"Rh": [2.43, 2.58, 2.58, 2.61, 2.62, 2.65, 2.65, 2.71, 2.71, 2.73, 2.75]}, "next_atom_beyond_those_A": 3.65, "Voronoi_volume_A3": 13.5, "from_the_nearest_Rh_site_A": 0.05, "Bader_charge_e": 1.3, "moment_muB": 0.0}, "emptiest_Rh_site_before_it_was_emptied": {"height_A": 1.27, "neighbours_A": {"Rh": [2.53, 2.65, 2.65, 2.65, 2.65, 2.66, 2.69, 2.69, 2.74, 2.74, 2.74]}, "next_atom_beyond_those_A": 3.69, "Voronoi_volume_A3": 14.1}, "nearest_atom_to_that_site_now_A": 2.4, "V_to_that_A": 5.33, "over_the_lowest_form_eV": {"r²SCAN": 0.0}}, {"form": "B", "V": {"height_A": 1.25, "neighbours_A": {"Rh": [2.42, 2.6, 2.6, 2.61, 2.61, 2.62, 2.64, 2.68, 2.73, 2.73, 2.74]}, "next_atom_beyond_those_A": 3.68, "Voronoi_volume_A3": 13.5, "from_the_nearest_Rh_site_A": 0.02, "Bader_charge_e": 1.3, "moment_muB": -0.0}, "emptiest_Rh_site_before_it_was_emptied": {"height_A": 1.27, "neighbours_A": {"Rh": [2.53, 2.65, 2.65, 2.65, 2.65, 2.66, 2.69, 2.69, 2.74, 2.74, 2.74]}, "next_atom_beyond_those_A": 3.69, "Voronoi_volume_A3": 14.1}, "nearest_atom_to_that_site_now_A": 2.41, "V_to_that_A": 5.29, "over_the_lowest_form_eV": {"r²SCAN": 0.01}}, {"form": "C", "V": {"height_A": 1.25, "neighbours_A": {"Rh": [2.43, 2.57, 2.6, 2.61, 2.61, 2.62, 2.62, 2.66, 2.72, 2.72, 2.74]}, "next_atom_beyond_those_A": 3.68, "Voronoi_volume_A3": 13.3, "from_the_nearest_Rh_site_A": 0.02, "Bader_charge_e": 1.29, "moment_muB": 0.0}, "emptiest_Rh_site_before_it_was_emptied": {"height_A": 1.27, "neighbours_A": {"Rh": [2.53, 2.65, 2.65, 2.65, 2.65, 2.66, 2.69, 2.69, 2.74, 2.74, 2.74]}, "next_atom_beyond_those_A": 3.69, "Voronoi_volume_A3": 14.1}, "nearest_atom_to_that_site_now_A": 2.37, "V_to_that_A": 3.68, "over_the_lowest_form_eV": {"r²SCAN": 0.03}}, {"form": "D", "V": {"height_A": 3.46, "neighbours_A": {"Rh": [2.59, 2.6, 2.62, 2.63, 2.64, 2.64, 2.66, 2.68, 2.68, 2.69, 2.7, 2.71]}, "next_atom_beyond_those_A": 3.76, "Voronoi_volume_A3": 13.2, "from_the_nearest_Rh_site_A": 0.06, "Bader_charge_e": 1.3, "moment_muB": 0.0}, "emptiest_Rh_site_before_it_was_emptied": {"height_A": 1.27, "neighbours_A": {"Rh": [2.53, 2.65, 2.65, 2.65, 2.65, 2.66, 2.69, 2.69, 2.74, 2.74, 2.74]}, "next_atom_beyond_those_A": 3.69, "Voronoi_volume_A3": 14.1}, "nearest_atom_to_that_site_now_A": 2.39, "V_to_that_A": 5.3, "over_the_lowest_form_eV": {"r²SCAN": 0.03}}, {"form": "E", "V": {"height_A": 1.29, "neighbours_A": {"Rh": [2.44, 2.54, 2.55, 2.59, 2.59, 2.6, 2.67, 2.71, 2.73, 2.76]}, "next_atom_beyond_those_A": 3.6, "Voronoi_volume_A3": 14.4, "from_the_nearest_Rh_site_A": 0.03, "Bader_charge_e": 1.29, "moment_muB": 0.0}, "emptiest_Rh_site_before_it_was_emptied": {"height_A": 1.27, "neighbours_A": {"Rh": [2.53, 2.65, 2.65, 2.65, 2.65, 2.66, 2.69, 2.69, 2.74, 2.74, 2.74]}, "next_atom_beyond_those_A": 3.69, "Voronoi_volume_A3": 14.1}, "nearest_atom_to_that_site_now_A": 2.39, "V_to_that_A": 2.67, "over_the_lowest_form_eV": {"r²SCAN": 0.11}}, {"form": "F", "V": {"height_A": 1.18, "neighbours_A": {"Rh": [2.62, 2.64, 2.64, 2.64, 2.64, 2.65, 2.65, 2.65, 2.65, 2.69]}, "next_atom_beyond_those_A": 3.61, "Voronoi_volume_A3": 15.5, "from_the_nearest_Rh_site_A": 0.09, "Bader_charge_e": 1.29, "moment_muB": -0.0}, "emptiest_Rh_site_before_it_was_emptied": {"height_A": 1.27, "neighbours_A": {"Rh": [2.53, 2.65, 2.65, 2.65, 2.65, 2.66, 2.69, 2.69, 2.74, 2.74, 2.74]}, "next_atom_beyond_those_A": 3.69, "Voronoi_volume_A3": 14.1}, "nearest_atom_to_that_site_now_A": 2.45, "V_to_that_A": 2.45, "over_the_lowest_form_eV": {"r²SCAN": 0.25}}, {"form": "G", "V": {"height_A": 0.0, "neighbours_A": {"Rh": [2.59, 2.61, 2.63, 2.63, 2.68, 2.68, 2.69, 2.69, 2.7, 2.71, 2.76]}, "next_atom_beyond_those_A": 3.8, "Voronoi_volume_A3": 14.4, "from_the_nearest_Rh_site_A": 0.04, "Bader_charge_e": 1.28, "moment_muB": 0.0}, "emptiest_Rh_site_before_it_was_emptied": {"height_A": 1.27, "neighbours_A": {"Rh": [2.53, 2.65, 2.65, 2.65, 2.65, 2.66, 2.69, 2.69, 2.74, 2.74, 2.74]}, "next_atom_beyond_those_A": 3.69, "Voronoi_volume_A3": 14.1}, "nearest_atom_to_that_site_now_A": 2.32, "V_to_that_A": 2.73, "over_the_lowest_form_eV": {"r²SCAN": 0.39}}, {"form": "H", "V": {"height_A": 1.25, "neighbours_A": {"Rh": [2.38, 2.58, 2.61, 2.61, 2.62, 2.62, 2.64, 2.66, 2.7, 2.74]}, "next_atom_beyond_those_A": 3.65, "Voronoi_volume_A3": 14.2, "from_the_nearest_Rh_site_A": 0.02, "Bader_charge_e": 1.27, "moment_muB": 0.0}, "emptiest_Rh_site_before_it_was_emptied": {"height_A": 0.0, "neighbours_A": {"Rh": [2.69, 2.69, 2.72, 2.72, 2.72, 2.72, 2.74, 2.74, 2.74, 2.74, 2.74, 2.74]}, "next_atom_beyond_those_A": 3.84, "Voronoi_volume_A3": 14.5}, "nearest_atom_to_that_site_now_A": 2.64, "V_to_that_A": 2.73, "over_the_lowest_form_eV": {"r²SCAN": 0.41}}, {"form": "I", "V": {"height_A": 0.04, "neighbours_A": {"Rh": [2.59, 2.62, 2.63, 2.66, 2.68, 2.68, 2.69, 2.69, 2.74, 2.75, 2.78]}, "next_atom_beyond_those_A": 3.72, "Voronoi_volume_A3": 14.7, "from_the_nearest_Rh_site_A": 0.06, "Bader_charge_e": 1.28, "moment_muB": 0.0}, "emptiest_Rh_site_before_it_was_emptied": {"height_A": 2.33, "neighbours_A": {"Rh": [2.65, 2.65, 2.66, 2.69, 2.69, 2.7, 2.7, 2.7, 2.71, 2.71, 2.72, 2.72]}, "next_atom_beyond_those_A": 3.78, "Voronoi_volume_A3": 13.8}, "nearest_atom_to_that_site_now_A": 2.54, "V_to_that_A": 2.67, "over_the_lowest_form_eV": {"r²SCAN": 0.66}}], "lowest_form_over_the_lowest_state_of_V_here_eV": {"r²SCAN": 1.5, "PBEsol": 1.7, "RPBE": 1.39}, "main_hops": [{"hop": 1, "between_forms": ["E", "E"], "atoms_that_move_A": [["V", 2.65]], "V_at_the_top": {"height_A": 0.98, "neighbours_A": {"Rh": [2.37, 2.4, 2.47, 2.51, 2.57, 2.61]}, "next_atom_beyond_those_A": 2.9, "Voronoi_volume_A3": 15.9, "Bader_charge_e": 1.3, "moment_muB": -0.0}, "top_over_its_two_ends_eV": {"r²SCAN": [0.68, 0.68]}, "top_over_the_lowest_form_eV": {"r²SCAN": 0.79}}, {"hop": 2, "between_forms": ["F", "C"], "atoms_that_move_A": [["Rh", 2.6]], "Rh_at_the_top": {"height_A": 1.06, "neighbours_A": {"Rh": [2.46, 2.5, 2.55, 2.56, 2.66, 2.86, 2.95], "V": [2.71]}, "next_atom_beyond_those_A": 3.17, "Voronoi_volume_A3": 16.4, "Bader_charge_e": -0.05, "moment_muB": -0.0}, "top_over_its_two_ends_eV": {"r²SCAN": [0.72, 0.95]}, "top_over_the_lowest_form_eV": {"r²SCAN": 0.98}}, {"hop": 3, "between_forms": ["one that isn't listed", "one that isn't listed"], "atoms_that_move_A": [["V", 2.63]], "V_at_the_top": {"height_A": 0.62, "neighbours_A": {"Rh": [2.19, 2.42, 2.43]}, "next_atom_beyond_those_A": 2.86, "Voronoi_volume_A3": 17.6, "Bader_charge_e": 1.27, "moment_muB": 1.23}, "top_over_the_lowest_form_eV": {"r²SCAN": 1.57}}, {"hop": 4, "between_forms": ["G", "H"], "atoms_that_move_A": [["V", 2.71]], "V_at_the_top": {"height_A": 0.73, "neighbours_A": {"Rh": [2.29, 2.3, 2.35, 2.56, 2.79, 2.8, 2.84]}, "next_atom_beyond_those_A": 3.38, "Voronoi_volume_A3": 16.7, "Bader_charge_e": 1.29, "moment_muB": -0.0}, "top_over_its_two_ends_eV": {"r²SCAN": [1.25, 1.24]}, "top_over_the_lowest_form_eV": {"r²SCAN": 1.65}}, {"hop": 5, "between_forms": ["one that isn't listed", "I"], "atoms_that_move_A": [["Rh", 2.48]], "Rh_at_the_top": {"height_A": 1.44, "neighbours_A": {"V": [2.26], "Rh": [2.47, 2.48, 2.7, 2.71, 2.72]}, "next_atom_beyond_those_A": 3.21, "Voronoi_volume_A3": 17.1, "Bader_charge_e": -0.12, "moment_muB": 0.0}, "top_over_the_lowest_form_eV": {"r²SCAN": 1.65}}, {"hop": 6, "between_forms": ["G", "I"], "atoms_that_move_A": [["Rh", 2.49]], "Rh_at_the_top": {"height_A": 1.57, "neighbours_A": {"V": [2.31], "Rh": [2.49, 2.53, 2.68, 2.76, 2.78, 2.84]}, "next_atom_beyond_those_A": 3.08, "Voronoi_volume_A3": 16.7, "Bader_charge_e": -0.14, "moment_muB": -0.0}, "top_over_its_two_ends_eV": {"r²SCAN": [1.29, 1.03]}, "top_over_the_lowest_form_eV": {"r²SCAN": 1.69}}], "lowest_route_along_[1-10]": {"hops_in_a_repeat": 5, "repeat_A": {"[1-10]": 2.69, "[33-2]": 0.0}, "highest_hop": 2, "migration_barrier_eV": {"r²SCAN": 0.98, "PBEsol": 1.0, "RPBE": 0.9}}, "lowest_route_along_[33-2]": {"hops_in_a_repeat": 8, "repeat_A": {"[1-10]": 1.34, "[33-2]": 4.46}, "highest_hop": 6, "migration_barrier_eV": {"r²SCAN": 1.69, "PBEsol": 1.8, "RPBE": 1.55}}}, {"defect": "V as an interstitial, or on a site beside an interstitial Rh atom", "searched": {"PET-MAD": {"starts": 123, "forms": 26, "paths": 484}, "r²SCAN": {"forms": 3, "paths": 5, "further_tops_looked_at": 18}}, "forms": [{"form": "A", "V": {"height_A": 0.0, "neighbours_A": {"Rh": [2.24, 2.24, 2.3, 2.3, 2.3, 2.3, 2.56, 2.57]}, "next_atom_beyond_those_A": 3.03, "Voronoi_volume_A3": 10.6, "from_the_nearest_Rh_site_A": 1.94, "Bader_charge_e": 1.16, "moment_muB": -0.0}, "over_the_lowest_form_eV": {"r²SCAN": 0.0}}, {"form": "B", "V": {"height_A": 0.0, "neighbours_A": {"Rh": [2.14, 2.35, 2.35, 2.42, 2.6, 2.6, 2.67, 2.67]}, "next_atom_beyond_those_A": 3.07, "Voronoi_volume_A3": 12.7, "from_the_nearest_Rh_site_A": 0.57, "Bader_charge_e": 1.24, "moment_muB": 0.0}, "Rh_atom_farthest_off_a_site": {"height_A": 0.0, "neighbours_A": {"V": [2.14], "Rh": [2.34, 2.38, 2.38, 2.53, 2.53, 2.56, 2.56]}, "next_atom_beyond_those_A": 3.36, "Voronoi_volume_A3": 11.8, "from_the_nearest_Rh_site_A": 1.58}, "V_to_that_A": 2.14, "host_atoms_well_off_their_sites": 1, "over_the_lowest_form_eV": {"r²SCAN": 1.28}}, {"form": "C", "V": {"height_A": 1.45, "neighbours_A": {"Rh": [2.19, 2.36, 2.37, 2.37, 2.51, 2.64, 2.66, 2.82]}, "next_atom_beyond_those_A": 2.91, "Voronoi_volume_A3": 12.7, "from_the_nearest_Rh_site_A": 0.51, "Bader_charge_e": 1.27, "moment_muB": 0.0}, "Rh_atom_farthest_off_a_site": {"height_A": 0.24, "neighbours_A": {"V": [2.19], "Rh": [2.34, 2.36, 2.37, 2.48, 2.51, 2.55, 2.8, 2.85]}, "next_atom_beyond_those_A": 3.4, "Voronoi_volume_A3": 11.8, "from_the_nearest_Rh_site_A": 1.69}, "V_to_that_A": 2.19, "host_atoms_well_off_their_sites": 1, "over_the_lowest_form_eV": {"r²SCAN": 1.3}}], "lowest_form_over_the_lowest_state_of_V_here_eV": {"r²SCAN": 2.37, "PBEsol": 2.64, "RPBE": 2.23}, "main_hops": [{"hop": 1, "between_forms": ["B", "B"], "atoms_that_move_A": [["V", 2.07], ["Rh", 1.58], ["Rh", 1.58]], "V_at_the_top": {"height_A": 0.03, "neighbours_A": {"Rh": [2.13, 2.13, 2.22, 2.24, 2.56, 2.6]}, "next_atom_beyond_those_A": 3.34, "Voronoi_volume_A3": 12.5, "Bader_charge_e": 1.18, "moment_muB": -0.0}, "top_over_its_two_ends_eV": {"r²SCAN": [0.54, 0.54]}, "top_over_the_lowest_form_eV": {"r²SCAN": 1.82}}, {"hop": 2, "between_forms": ["C", "B"], "atoms_that_move_A": [["V", 2.03], ["Rh", 1.69], ["Rh", 1.52]], "V_at_the_top": {"height_A": 0.75, "neighbours_A": {"Rh": [2.12, 2.16, 2.24, 2.43, 2.55, 2.62]}, "next_atom_beyond_those_A": 2.72, "Voronoi_volume_A3": 11.8, "Bader_charge_e": 1.19, "moment_muB": 0.0}, "top_over_its_two_ends_eV": {"r²SCAN": [0.57, 0.59]}, "top_over_the_lowest_form_eV": {"r²SCAN": 1.87}}, {"hop": 3, "between_forms": ["A", "B"], "atoms_that_move_A": [["V", 2.15], ["Rh", 1.67]], "V_at_the_top": {"height_A": 0.0, "neighbours_A": {"Rh": [2.13, 2.15]}, "next_atom_beyond_those_A": 2.48, "Voronoi_volume_A3": 12.8, "Bader_charge_e": 1.22, "moment_muB": 0.0}, "top_over_its_two_ends_eV": {"r²SCAN": [1.92, 0.65]}, "top_over_the_lowest_form_eV": {"r²SCAN": 1.92}}, {"hop": 4, "between_forms": ["C", "A"], "atoms_that_move_A": [["V", 2.18], ["Rh", 1.69]], "V_at_the_top": {"height_A": 0.83, "neighbours_A": {"Rh": [2.18, 2.21, 2.43, 2.44, 2.53, 2.58, 2.7, 2.73]}, "next_atom_beyond_those_A": 2.82, "Voronoi_volume_A3": 12.4, "Bader_charge_e": 1.24, "moment_muB": 0.0}, "top_over_its_two_ends_eV": {"r²SCAN": [0.68, 1.98]}, "top_over_the_lowest_form_eV": {"r²SCAN": 1.98}}], "lowest_route_along_[1-10]": {"hops_in_a_repeat": 4, "repeat_A": {"[1-10]": 2.69, "[33-2]": 0.0}, "highest_hop": 2, "migration_barrier_eV": {"r²SCAN": 1.87, "PBEsol": 1.98, "RPBE": 1.71}}, "lowest_route_along_[33-2]": {"hops_in_a_repeat": 3, "repeat_A": {"[1-10]": 1.34, "[33-2]": 4.46}, "highest_hop": 4, "migration_barrier_eV": {"r²SCAN": 1.98, "PBEsol": 2.02, "RPBE": 1.77}}}], "result": {"in the perfect crystal": {"carried_in_r²SCAN_by": "V in place of Rh, with one Rh vacancy", "activation_energy_eV": {"r²SCAN": 3.53, "PBEsol": 3.91, "RPBE": 3.29}}, "along [1-10]": {"carried_in_r²SCAN_by": "V in place of Rh, with one Rh vacancy", "activation_energy_eV": {"r²SCAN": 2.48, "PBEsol": 2.7, "RPBE": 2.29}}, "along [33-2]": {"carried_in_r²SCAN_by": "V in place of Rh, with one Rh vacancy", "activation_energy_eV": {"r²SCAN": 3.19, "PBEsol": 3.5, "RPBE": 2.93}}, "segregation_energy_eV_negative_if_bound": {"r²SCAN": -0.04, "PBEsol": -0.04, "RPBE": -0.03}, "easiest_top_over_the_lowest_state_in_the_perfect_crystal_eV": {"r²SCAN": 2.44, "PBEsol": 2.66, "RPBE": 2.25}, "easiest_direction_less_the_perfect_crystal_eV": {"r²SCAN": -1.05, "PBEsol": -1.21, "RPBE": -1.0}, "agreement": "The methods agree on the sign. In r²SCAN, PBEsol and RPBE the activation energy is lower along the boundary. They span 0.21 eV, or 17% of the largest.", "with_the_segregation_energy_counted": {"about": "That difference plus the segregation energy is the change in the activation energy of the flux of V, while it's dilute and in equilibrium with the perfect crystal. A strongly bound one soon fills its sites, and then gains less.", "easiest_direction_less_the_perfect_crystal_eV": {"r²SCAN": -1.09, "PBEsol": -1.25, "RPBE": -1.03}, "agreement": "The methods agree on the sign. In r²SCAN, PBEsol and RPBE that flux has a lower activation energy along the boundary. They span 0.22 eV, or 18% of the largest."}, "log10_rates": {"about": "The common logarithm of (kT/h) exp(−E/kT), per second, with that activation energy as E. The prefactor is assumed, and entropies and correlation are left out, so it may be off by a few powers of ten.", "at_100_C": {"easiest direction": {"r²SCAN": -20.6, "PBEsol": -23.6, "RPBE": -18.0, "spread": 5.6}, "perfect crystal": {"r²SCAN": -34.8, "PBEsol": -39.9, "RPBE": -31.5, "spread": 8.4}}, "at_400_C": {"easiest direction": {"r²SCAN": -5.4, "PBEsol": -7.1, "RPBE": -4.0, "spread": 3.1}, "perfect crystal": {"r²SCAN": -13.3, "PBEsol": -16.1, "RPBE": -11.5, "spread": 4.6}}}}, "structures": {"of": "V in place of Rh, with one Rh vacancy, at the boundary, relaxed in r²SCAN", "cell_A": [[9.4061, 4.4566, 0.0], [0.0, 8.9132, 0.0], [0.0, 0.0, 27.7499]], "boundary_at_z_A": 13.87, "symbols": "Rh Rh Rh Rh Rh Rh Rh Rh Rh Rh Rh Rh Rh Rh Rh Rh Rh Rh Rh Rh Rh Rh Rh Rh Rh Rh Rh Rh Rh Rh Rh Rh Rh Rh Rh Rh Rh Rh Rh Rh Rh Rh Rh Rh Rh Rh Rh Rh Rh Rh Rh Rh Rh Rh Rh Rh Rh Rh Rh Rh Rh Rh Rh Rh Rh Rh Rh Rh Rh Rh Rh Rh Rh Rh Rh Rh Rh Rh Rh Rh Rh Rh Rh Rh Rh Rh Rh Rh Rh Rh Rh Rh Rh Rh Rh Rh Rh Rh Rh Rh Rh Rh Rh Rh Rh Rh Rh Rh Rh Rh Rh Rh Rh Rh Rh Rh Rh Rh Rh Rh Rh Rh Rh Rh Rh Rh Rh Rh Rh Rh Rh Rh Rh Rh Rh Rh Rh Rh Rh Rh Rh Rh Rh Rh Rh Rh Rh Rh Rh Rh Rh Rh Rh Rh Rh Rh Rh Rh Rh Rh Rh Rh Rh Rh Rh Rh V", "lowest_form_A": [[1.34, 3.24, 0.0], [2.69, 1.21, 1.27], [2.69, 1.21, 26.48], [2.69, 7.7, 0.0], [4.03, 5.67, 1.27], [4.03, 5.67, 26.48], [4.03, 12.15, 0.0], [5.38, 10.12, 1.27], [5.38, 10.12, 26.48], [5.38, 7.7, 0.0], [6.72, 5.67, 1.27], [6.72, 5.67, 26.48], [6.72, 12.15, 0.0], [8.06, 10.12, 1.27], [8.06, 10.12, 26.48], [8.06, 7.7, 0.0], [9.41, 5.67, 1.27], [9.41, 5.67, 26.48], [9.41, 12.15, 0.0], [10.75, 10.12, 1.27], [10.75, 10.12, 26.48], [2.68, 3.65, 2.33], [1.34, 1.63, 3.51], [1.34, 4.05, 4.66], [2.68, 2.03, 5.8], [1.34, 0.0, 6.96], [1.34, 2.44, 8.11], [2.68, 0.41, 9.25], [2.66, 2.83, 10.42], [1.34, 0.85, 11.58], [2.7, 1.23, 13.84], [1.34, 3.28, 15.04], [1.34, 0.82, 16.17], [2.68, 2.83, 17.38], [2.68, 0.41, 18.5], [1.34, 2.43, 19.65], [1.34, 0.0, 20.8], [2.68, 2.03, 21.95], [1.34, 4.05, 23.09], [1.34, 1.63, 24.24], [2.68, 3.65, 25.42], [4.03, 8.11, 2.33], [2.69, 6.08, 3.51], [2.68, 8.51, 4.65], [4.03, 6.48, 5.8], [2.69, 4.46, 6.95], [2.69, 6.89, 8.1], [4.03, 4.87, 9.25], [4.06, 7.31, 10.4], [2.69, 5.25, 11.59], [2.72, 7.7, 12.6], [4.04, 5.69, 13.86], [2.69, 7.71, 15.12], [2.68, 5.26, 16.19], [4.04, 7.3, 17.35], [4.03, 4.86, 18.5], [2.7, 6.89, 19.64], [2.69, 4.46, 20.8], [4.03, 6.48, 21.95], [2.68, 8.51, 23.09], [2.69, 6.08, 24.24], [4.03, 8.1, 25.42], [5.37, 12.56, 2.33], [4.03, 10.54, 3.51], [4.03, 12.96, 4.65], [5.37, 10.94, 5.8], [4.03, 8.91, 6.95], [4.04, 11.34, 8.08], [5.37, 9.33, 9.27], [5.36, 11.76, 10.39], [4.04, 9.7, 11.57], [4.01, 12.16, 12.62], [5.38, 10.14, 13.87], [4.02, 12.17, 15.13], [4.03, 9.73, 16.17], [5.37, 11.74, 17.36], [5.37, 9.32, 18.5], [4.03, 11.35, 19.65], [4.03, 8.92, 20.8], [5.37, 10.94, 21.95], [4.03, 12.97, 23.1], [4.03, 10.54, 24.24], [5.37, 12.56, 25.42], [6.72, 8.11, 2.33], [5.38, 6.08, 3.51], [5.37, 8.51, 4.65], [6.72, 6.48, 5.8], [5.37, 4.46, 6.95], [5.37, 6.89, 8.1], [6.71, 4.87, 9.24], [6.7, 7.3, 10.4], [5.37, 5.3, 11.58], [6.7, 5.7, 13.86], [5.36, 7.72, 15.0], [5.37, 5.28, 16.16], [6.7, 7.3, 17.34], [6.71, 4.86, 18.5], [5.37, 6.89, 19.64], [5.37, 4.46, 20.8], [6.72, 6.48, 21.94], [5.37, 8.51, 23.1], [5.37, 6.08, 24.24], [6.72, 8.11, 25.42], [8.06, 12.56, 2.33], [6.72, 10.54, 3.52], [6.72, 12.96, 4.65], [8.06, 10.94, 5.8], [6.71, 8.91, 6.95], [6.72, 11.34, 8.1], [8.06, 9.32, 9.25], [8.05, 11.76, 10.37], [6.7, 9.71, 11.57], [6.74, 12.17, 12.61], [8.05, 10.11, 13.86], [6.73, 12.16, 15.13], [6.71, 9.72, 16.18], [8.06, 11.74, 17.38], [8.06, 9.32, 18.5], [6.72, 11.35, 19.66], [6.72, 8.92, 20.8], [8.06, 10.94, 21.95], [6.72, 12.97, 23.1], [6.72, 10.54, 24.24], [8.06, 12.56, 25.42], [9.4, 8.11, 2.33], [8.06, 6.08, 3.51], [8.06, 8.51, 4.65], [9.4, 6.48, 5.81], [8.06, 4.46, 6.94], [8.04, 6.88, 8.08], [9.4, 4.86, 9.25], [9.42, 7.29, 10.4], [8.04, 5.29, 11.55], [8.05, 7.7, 12.61], [9.38, 5.69, 13.85], [8.05, 7.71, 15.13], [8.06, 5.27, 16.19], [9.4, 7.29, 17.37], [9.4, 4.86, 18.5], [8.05, 6.89, 19.64], [8.06, 4.46, 20.8], [9.4, 6.48, 21.94], [8.06, 8.51, 23.09], [8.06, 6.09, 24.24], [9.4, 8.1, 25.42], [10.75, 12.56, 2.33], [9.41, 10.54, 3.52], [9.41, 12.96, 4.66], [10.76, 10.94, 5.81], [9.41, 8.91, 6.95], [9.41, 11.34, 8.1], [10.76, 9.31, 9.25], [10.76, 11.72, 10.38], [9.42, 9.7, 11.58], [9.41, 12.17, 12.6], [10.75, 10.13, 13.86], [9.4, 12.16, 15.14], [9.41, 9.72, 16.19], [10.75, 11.74, 17.37], [10.75, 9.32, 18.51], [9.41, 11.34, 19.66], [9.4, 8.91, 20.8], [10.75, 10.94, 21.95], [9.4, 12.97, 23.09], [9.4, 10.54, 24.24], [10.75, 12.56, 25.42], [1.3, 3.24, 12.61]], "top_of_the_easiest_route_A": [[1.34, 3.24, 0.0], [2.69, 1.21, 1.27], [2.69, 1.21, 26.48], [2.69, 7.7, 0.0], [4.03, 5.67, 1.27], [4.03, 5.67, 26.48], [4.03, 12.15, 0.0], [5.38, 10.12, 1.27], [5.38, 10.12, 26.48], [5.38, 7.7, 0.0], [6.72, 5.67, 1.27], [6.72, 5.67, 26.48], [6.72, 12.15, 0.0], [8.06, 10.12, 1.27], [8.06, 10.12, 26.48], [8.06, 7.7, 0.0], [9.41, 5.67, 1.27], [9.41, 5.67, 26.48], [9.41, 12.15, 0.0], [10.75, 10.12, 1.27], [10.75, 10.12, 26.48], [2.69, 3.64, 2.33], [1.35, 1.62, 3.51], [1.35, 4.04, 4.65], [2.69, 2.01, 5.8], [1.36, -0.02, 6.95], [1.36, 2.41, 8.12], [2.7, 0.38, 9.24], [2.68, 2.8, 10.44], [1.35, 0.79, 11.58], [2.69, 1.14, 13.8], [1.34, 0.91, 16.16], [2.65, 2.89, 17.4], [2.67, 0.46, 18.51], [1.32, 2.46, 19.66], [1.33, 0.03, 20.8], [2.68, 2.04, 21.96], [1.33, 4.07, 23.1], [1.34, 1.64, 24.24], [2.68, 3.66, 25.42], [4.03, 8.1, 2.33], [2.69, 6.07, 3.51], [2.69, 8.49, 4.65], [4.04, 6.46, 5.8], [2.7, 4.43, 6.95], [2.7, 6.86, 8.09], [4.04, 4.83, 9.25], [4.05, 7.26, 10.37], [2.68, 5.19, 11.58], [2.7, 7.63, 12.61], [4.04, 5.64, 13.89], [2.66, 7.74, 15.14], [2.64, 5.37, 16.3], [4.01, 7.34, 17.37], [4.03, 4.9, 18.52], [2.67, 6.92, 19.66], [2.67, 4.48, 20.81], [4.02, 6.5, 21.95], [2.68, 8.52, 23.1], [2.68, 6.1, 24.24], [4.03, 8.11, 25.42], [5.38, 12.56, 2.33], [4.04, 10.53, 3.51], [4.04, 12.95, 4.65], [5.38, 10.92, 5.8], [4.04, 8.89, 6.95], [4.05, 11.32, 8.09], [5.39, 9.28, 9.24], [5.39, 11.71, 10.37], [4.05, 9.67, 11.54], [4.03, 12.09, 12.62], [5.39, 10.14, 13.86], [3.12, 12.29, 14.94], [3.99, 9.84, 16.14], [5.33, 11.78, 17.35], [5.35, 9.35, 18.5], [4.02, 11.38, 19.65], [4.02, 8.94, 20.81], [5.36, 10.96, 21.95], [4.02, 12.98, 23.1], [4.03, 10.55, 24.24], [5.37, 12.57, 25.42], [6.72, 8.1, 2.33], [5.38, 6.07, 3.51], [5.38, 8.49, 4.65], [6.73, 6.46, 5.8], [5.39, 4.43, 6.95], [5.39, 6.86, 8.1], [6.74, 4.83, 9.25], [6.75, 7.26, 10.39], [5.39, 5.23, 11.56], [5.38, 7.67, 12.61], [6.72, 5.66, 13.89], [5.35, 7.73, 15.13], [5.34, 5.27, 16.19], [6.7, 7.3, 17.36], [6.71, 4.88, 18.5], [5.36, 6.92, 19.66], [5.36, 4.48, 20.8], [6.71, 6.51, 21.94], [5.36, 8.52, 23.1], [5.37, 6.1, 24.24], [6.71, 8.11, 25.42], [8.06, 12.56, 2.33], [6.72, 10.53, 3.51], [6.73, 12.95, 4.65], [8.07, 10.92, 5.8], [6.73, 8.89, 6.95], [6.74, 11.31, 8.09], [8.09, 9.29, 9.25], [8.08, 11.72, 10.38], [6.75, 9.7, 11.56], [6.75, 12.13, 12.62], [8.08, 10.1, 13.89], [6.68, 12.18, 15.14], [6.69, 9.76, 16.19], [8.04, 11.77, 17.37], [8.03, 9.34, 18.51], [6.7, 11.38, 19.65], [6.7, 8.94, 20.8], [8.04, 10.96, 21.94], [6.71, 12.98, 23.1], [6.71, 10.55, 24.24], [8.06, 12.57, 25.42], [9.41, 8.1, 2.33], [8.07, 6.07, 3.51], [8.07, 8.49, 4.65], [9.42, 6.46, 5.8], [8.08, 4.43, 6.94], [8.07, 6.86, 8.09], [9.43, 4.84, 9.25], [9.45, 7.26, 10.42], [8.09, 5.24, 11.57], [8.12, 7.67, 12.63], [9.4, 5.71, 13.86], [8.09, 7.73, 15.15], [8.06, 5.3, 16.19], [9.41, 7.33, 17.36], [9.39, 4.91, 18.51], [8.05, 6.92, 19.66], [8.05, 4.48, 20.81], [9.4, 6.5, 21.95], [8.05, 8.53, 23.1], [8.06, 6.1, 24.24], [9.4, 8.11, 25.42], [10.75, 12.56, 2.33], [9.41, 10.53, 3.51], [9.41, 12.95, 4.65], [10.76, 10.92, 5.8], [9.42, 8.89, 6.95], [9.42, 11.32, 8.09], [10.76, 9.29, 9.25], [10.77, 11.69, 10.38], [9.45, 9.66, 11.59], [9.44, 12.1, 12.62], [10.78, 9.98, 13.9], [9.39, 12.19, 15.14], [9.4, 9.73, 16.2], [10.72, 11.82, 17.38], [10.71, 9.37, 18.52], [9.38, 11.38, 19.66], [9.39, 8.94, 20.8], [10.74, 10.96, 21.95], [9.4, 12.98, 23.1], [9.4, 10.55, 24.24], [10.74, 12.57, 25.42], [1.41, 3.18, 12.84]]}, "run_times": ["search for forms and paths on the learned potential PET-MAD, 22 runs (107 to 169 atoms): 2 to 3,213 s each on 8 vCPUs (AMD EPYC, Intel Xeon).", "search for forms and paths on the learned potential PET-MAD, 2 runs (167 to 169 atoms): 464 to 3,855 s each on 16 vCPUs (AMD EPYC, Intel Xeon).", "force constants on the learned potential PET-MAD, from which DFT's optimiser starts, 19 runs (167 to 169 atoms): 44 to 134 s each on 8 vCPUs (AMD EPYC, Intel Xeon).", "r²SCAN relaxations of forms, paths and saddles in the DFT code, 26 runs (167 to 169 atoms): 14 to 209 s each on one H100.", "r²SCAN single point, with a search for lower electronic states, in the DFT code, 30 runs (107 to 169 atoms): 25 to 64 s each on one H100.", "PBEsol stresses of the perfect crystal, for its lattice, in the DFT code (1 atoms): 6 s on 16 vCPUs (AMD EPYC).", "PBEsol single point, with a search for lower electronic states, in the DFT code, 16 runs (107 to 169 atoms): 18 to 49 s each on one H100.", "RPBE stresses of the perfect crystal, for its lattice, in the DFT code (1 atoms): 5 s on 16 vCPUs (AMD EPYC).", "RPBE single point, with a search for lower electronic states, in the DFT code, 15 runs (107 to 169 atoms): 20 to 48 s each on one H100.", "r²SCAN single point, with a search for lower electronic states, in the DFT code, 2 runs (108 to 168 atoms): 39 to 84 s each on one H200.", "RPBE single point, with a search for lower electronic states, in the DFT code (168 atoms): 39 s on one H200.", "r²SCAN relaxations of forms, paths and saddles in the DFT code, 5 runs (107 to 108 atoms): 697 to 2,056 s each on 8 vCPUs (AMD EPYC 9755).", "PBEsol single point, with a search for lower electronic states, in the DFT code (108 atoms): 139 s on 8 vCPUs (AMD EPYC).", "RPBE single point, with a search for lower electronic states, in the DFT code (108 atoms): 259 s on 8 vCPUs (AMD EPYC)."]}